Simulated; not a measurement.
{"formula": "LiZnNiF6", "space_group": "P4_2nm", "property": "electric field gradients and quadrupole couplings", "method": {"name": "r²SCAN+U (U = 2.4 eV on Ni)", "program": "our DFT code", "known_error": "In our tests on 74 crystals, none a known magnet or with a U, 83 quadrupole couplings lay typically 10% from the measured ones, but small ones can be far off, and in four salts with nearly degenerate d orbitals Fe's Mössbauer splittings were mostly 1.6 to 3 times too large."}, "notes": ["The gradients are for atoms at rest. Vzz is the tensor's principal value of largest size. A coupling is the size of eQVzz/h, for the isotope's tabulated quadrupole moment Q (Stone, IAEA, INDC(NDS)-0833, 2021). A site's number counts its element's sites in the structure's order.", "The gradient at Ni is less sure than the known error says. In our repeats of gradients over 0.3 × 10²¹ V/m² that passed our other checks, our DFT code's and VASP's sizes differed by over a quarter at 17 of 48 sites of Ni and 12 of 44 of Ir, against 4% of all others.", "The gradients are those of the magnetic state, whose order, uneven filling of the orbitals or slight distortion can give a site a gradient or an asymmetry that the structure's symmetry forbids. Where it makes a site's atoms differ, the largest is given. An NQR line leaves out the hyperfine field of that order, which would split it.", "The remaining notes are on the crystal's structure and ground state.", "In our tests on five chlorides and bromides, the gap in r²SCAN with a U was up to 1.5 eV too narrow. We have tested no fluoride, whose gap may be several eV too narrow.", "r²SCAN+U can choose the wrong magnetic order, or give one to a crystal that really has none."], "caution": "Some of these results are doubtful; see the notes after them.", "structure": {"cell": {"a": 4.53, "c": 9.17}, "sites": [["Li", "2a", 0, 0, 0], ["Zn", "2a", 0, 0, 0.3419], ["Ni", "2a", 0, 0, 0.6722], ["F", "4c", 0.1972, 0.1972, 0.5144], ["F", "4c", 0.1958, 0.1958, 0.8307], ["F", "4c", 0.2192, 0.2192, 0.1734]], "relaxed_in": "r²SCAN+U (U = 2.4 eV on Ni)", "starting_structure": "a calculated one from the Alexandria database"}, "values": {"sites": {"Li": {"Vzz_1e21_V_per_m2": -0.101, "asymmetry": 0.44, "isotope": "7Li", "quadrupole_coupling_size_MHz": 0.097, "highest_NQR_line_MHz": 0.05}, "Zn": {"Vzz_1e21_V_per_m2": -3.51, "asymmetry": 0.47, "Vzz_axis": "at right angles to c (towards a neighbouring F)", "isotope": "67Zn", "quadrupole_coupling_size_MHz": 10.4, "highest_NQR_line_MHz": 2.99}, "Ni": {"Vzz_1e21_V_per_m2": 14.1, "asymmetry": 0.28, "isotope": "61Ni", "quadrupole_coupling_size_MHz": 55.4, "highest_NQR_line_MHz": 28.1}, "F1": {"Vzz_1e21_V_per_m2": -9.78, "asymmetry": 0.93}, "F2": {"Vzz_1e21_V_per_m2": 11.8, "asymmetry": 0.62}, "F3": {"Vzz_1e21_V_per_m2": 19.2, "asymmetry": 0.32}}}, "ground_state": {"method": "r²SCAN+U", "program": "our DFT code", "energy_above_hull_meV_per_atom": 17, "magnetic_order": "ferromagnetic", "kind_of_order_is_decided_in_this_method": false}, "notes_on_the_results": {"notes": ["Where the asymmetry is near 1, Vzz's sign and axis say little.", "The remaining notes are on the crystal's structure and ground state.", "The magnetic order is undecided, since the lowest states are too close to rank with confidence.", "The electrons with a U may settle in several states, and this is the lowest that a search found in this cell."]}, "run_times": {"this_property": ["Our DFT code, r²SCAN+U single point with electric field gradients (18 atoms, 196 k-points, spin-polarised): 93 s on 4 vCPUs (Intel Xeon)."]}}